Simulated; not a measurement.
{"series": "Dopants on 6.25% of the P sites of InAlP₂ (1.4×10²¹ cm⁻³)", "what_changes": "the dopant", "about": "These values are gathered from the members' own records, and the series may have further members that aren't given here. A pair of members is compared in the methods that have both. The methods disagree on it if two put it in opposite orders, each by more than any stated margin, and it's otherwise too close to tell if one is within that margin. Signs are counted likewise. A percentage is null where the mean size is within the margin. Agreement between methods doesn't show that they're right.", "quantities": [{"quantity": "free electrons for each dopant, with holes negative", "methods_and_checks": ["Plane-wave PAW calculations in VASP 6.6.1 (our patched build) of ordered supercells with the undoped lattice, on r²SCAN's structures (with rVV10 in a layered host), with no spin–orbit coupling. Our own script unfolds their bands onto the host's."], "agreement": {"margin": 0.15, "all methods": {"on_each_pair's_order": {"agree": 11, "disagree": 0, "too_close_to_tell": 4}}, "TASK against r²SCAN": {"on_each_pair's_order": {"agree": 11, "disagree": 0, "too_close_to_tell": 4}, "mean_difference": 0.0, "mean_absolute_difference_as_percent_of_the_mean_size": 0.0}, "LAK against r²SCAN": {"on_each_pair's_order": {"agree": 11, "disagree": 0, "too_close_to_tell": 4}, "mean_difference": 0.0, "mean_absolute_difference_as_percent_of_the_mean_size": 0.0}, "HSE06 against r²SCAN": {"on_each_pair's_order": {"agree": 7, "disagree": 0, "too_close_to_tell": 3}, "mean_difference": 0.0, "mean_absolute_difference_as_percent_of_the_mean_size": 0.0}}}, {"quantity": "the gap between the cell's own filled and empty bands, at the undoped lattice, in eV", "methods_and_checks": ["Plane-wave PAW calculations in VASP 6.6.1 (our patched build) of ordered supercells with the undoped lattice, on r²SCAN's structures (with rVV10 in a layered host), with no spin–orbit coupling. Our own script unfolds their bands onto the host's. It's over the k-points that were run, and counts the dopant's own bands. It's negative where they overlap, and isn't given where the carriers are clearly free or a band is partly filled. "], "agreement": {"margin": 0.01, "all methods": {"on_each_pair's_order": {"agree": 1, "disagree": 0}}, "LAK against HSE06": {"on_each_pair's_order": {"agree": 1, "disagree": 0}, "mean_difference": 0.0035, "mean_absolute_difference_as_percent_of_the_mean_size": 3.8}}}, {"quantity": "the change in the gap between the host's band edges, at the undoped lattice, in eV", "methods_and_checks": ["Plane-wave PAW calculations in VASP 6.6.1 (our patched build) of ordered supercells with the undoped lattice, on r²SCAN's structures (with rVV10 in a layered host), with no spin–orbit coupling. Our own script unfolds their bands onto the host's. None of these functionals has the carriers' dynamical screening, which narrows a real doped crystal's gap, and only the hybrid has part of their exchange. The gap's narrowing by carriers missed our check: for Si in β-Ga₂O₃ and Zn in GaAs, HSE06 gave only about 12% of that inferred from measurements, and the meta-GGAs about 5%. For 11 isovalent dopants in tetrahedral hosts and In₂O₃, HSE06's change of gap, with the lattice free, always had the measured sign, and a median error of 0.02 eV, or 18% (15 to 34% in the meta-GGAs). It missed our check on the differences between one host's dopants. The array's shape matters. For 147 dopants in two shapes of cell, scaled to one concentration, r²SCAN's change of gap differed by a median of 0.012 eV (28% of it), and for one in ten by over 0.04 eV, or more than its own size. The edges are the host's own, at Γ and at M, and each is the mean of any states that the dopant splits, at one k-point of the cell. Its own states, a split-off one or another valley may lie further into the gap."], "agreement": {"margin": 0.01, "all methods": {"on_each_pair's_order": {"agree": 9, "disagree": 4, "too_close_to_tell": 2}}, "TASK against r²SCAN": {"on_each_pair's_order": {"agree": 9, "disagree": 4, "too_close_to_tell": 2}, "mean_difference": -0.0527, "mean_absolute_difference_as_percent_of_the_mean_size": 65.3}, "LAK against r²SCAN": {"on_each_pair's_order": {"agree": 14, "disagree": 0, "too_close_to_tell": 1}, "mean_difference": -0.00317, "mean_absolute_difference_as_percent_of_the_mean_size": 6.1}, "HSE06 against r²SCAN": {"on_each_pair's_order": {"agree": 10, "disagree": 0}, "mean_difference": -0.0384, "mean_absolute_difference_as_percent_of_the_mean_size": 51.2}}}, {"quantity": "the change in the gap once the lattice is free, in eV", "methods_and_checks": ["Plane-wave PAW calculations in VASP 6.6.1 (our patched build) of ordered supercells with the undoped lattice, on r²SCAN's structures (with rVV10 in a layered host), with no spin–orbit coupling. Our own script unfolds their bands onto the host's. None of these functionals has the carriers' dynamical screening, which narrows a real doped crystal's gap, and only the hybrid has part of their exchange. The gap's narrowing by carriers missed our check: for Si in β-Ga₂O₃ and Zn in GaAs, HSE06 gave only about 12% of that inferred from measurements, and the meta-GGAs about 5%. For 11 isovalent dopants in tetrahedral hosts and In₂O₃, HSE06's change of gap, with the lattice free, always had the measured sign, and a median error of 0.02 eV, or 18% (15 to 34% in the meta-GGAs). It missed our check on the differences between one host's dopants. The array's shape matters. For 147 dopants in two shapes of cell, scaled to one concentration, r²SCAN's change of gap differed by a median of 0.012 eV (28% of it), and for one in ten by over 0.04 eV, or more than its own size. The edges are the host's own, at Γ and at M, and each is the mean of any states that the dopant splits, at one k-point of the cell. Its own states, a split-off one or another valley may lie further into the gap. To that is added the undoped host's change of gap, in r²SCAN, under the strain that would free the doped cell."], "agreement": {"margin": 0.01, "all methods": {"on_each_pair's_order": {"agree": 14, "disagree": 0, "too_close_to_tell": 1}}, "LAK against r²SCAN": {"on_each_pair's_order": {"agree": 14, "disagree": 0, "too_close_to_tell": 1}, "mean_difference": -0.003, "mean_absolute_difference_as_percent_of_the_mean_size": 7.3}, "HSE06 against r²SCAN": {"on_each_pair's_order": {"agree": 9, "disagree": 0, "too_close_to_tell": 1}, "mean_difference": -0.0384, "mean_absolute_difference_as_percent_of_the_mean_size": 74.7}}}, {"quantity": "the lattice's mean linear strain over the dopants' density, in Å³", "methods_and_checks": [{"for": ["C", "O", "Si", "Ge"], "about": "r²SCAN in VASP 6.6.1 (our patched build): the stress of an ordered supercell, relaxed at the undoped lattice, over the host's stiffness. Against measured lattices, for 17 dopants in Si, Ge, diamond, GaAs, GaSb and two oxides, the median error in the strain over the dopants' density was 0.25 Å³, or 9%, with every sign right, which passed our check. In those oxides, Nb's in SrTiO₃ was 1% too large, and Sn's in In₂O₃ 37% too small. It has no layered host."}, {"for": ["S", "Se", "Te"], "about": "r²SCAN in VASP 6.6.1 (our patched build): the stress of an ordered supercell, relaxed at the undoped lattice, over the host's stiffness. Against measured lattices, for 17 dopants in Si, Ge, diamond, GaAs, GaSb and two oxides, the median error in the strain over the dopants' density was 0.25 Å³, or 9%, with every sign right, which passed our check. In those oxides, Nb's in SrTiO₃ was 1% too large, and Sn's in In₂O₃ 37% too small. It has no layered host. "}]}, {"quantity": "the scattering potential for holes, in eV Å³", "methods_and_checks": ["Plane-wave PAW calculations in VASP 6.6.1 (our patched build) of ordered supercells with the undoped lattice, on r²SCAN's structures (with rVV10 in a layered host), with no spin–orbit coupling. Our own script unfolds their bands onto the host's. The array folds host states near the valence edge onto each other, and the dopant's self-consistent potential mixes them. The scattering potential is the root-mean-square matrix element between those that first become nearly level, about 0.21 eV from the edge and 0.78 Å⁻¹ apart, times the cell's volume. Where a second band is nearly level at the same wavevector, the mean includes the element with it too, which may be zero by symmetry. In the Born approximation the rate of scattering between them goes as its square. It isn't a mobility, and says nothing of scattering between other states. It's left out where the dopant mixes them strongly with further levels. It hasn't been checked against measurements."], "agreement": {"margin": 10.0, "all methods": {"on_each_pair's_order": {"agree": 1, "disagree": 0}}, "TASK against r²SCAN": {"on_each_pair's_order": {"agree": 1, "disagree": 0}, "mean_difference": 8.5, "mean_absolute_difference_as_percent_of_the_mean_size": 13.1}, "LAK against r²SCAN": {"on_each_pair's_order": {"agree": 1, "disagree": 0}, "mean_difference": 8.5, "mean_absolute_difference_as_percent_of_the_mean_size": 13.1}}}, {"quantity": "the Fermi level's depth into the conduction band, in eV", "methods_and_checks": ["Plane-wave PAW calculations in VASP 6.6.1 (our patched build) of ordered supercells with the undoped lattice, on r²SCAN's structures (with rVV10 in a layered host), with no spin–orbit coupling. Our own script unfolds their bands onto the host's. The rise of the absorption edge, or of the Fermi level over the valence edge, missed our check: for 10 donors in oxides and GaN, HSE06's was always above the measured one, by a median of 0.24 eV, or 82%, and the meta-GGAs' by 0.23 to 0.29 eV. It had the right order in 39 of the 41 pairs of one lab's samples that differ by over 0.05 eV. Between two shapes of cell, for 120 donors and acceptors in r²SCAN, the dopant's effect on the Fermi level differed by a median of 0.006 eV (2% of its depth), and for one in ten by over 0.04 eV (9%). Its effect on the mass differed by under 4% of the mass for nine in ten."], "agreement": {"margin": 0.03, "all methods": {"on_each_pair's_order": {"agree": 0, "disagree": 0, "too_close_to_tell": 3}}, "r²SCAN against HSE06": {"on_each_pair's_order": {"agree": 0, "disagree": 0, "too_close_to_tell": 3}, "mean_difference": -0.0473, "mean_absolute_difference_as_percent_of_the_mean_size": 11.2}, "TASK against HSE06": {"on_each_pair's_order": {"agree": 0, "disagree": 0, "too_close_to_tell": 3}, "mean_difference": 0.101, "mean_absolute_difference_as_percent_of_the_mean_size": 23.9}, "LAK against HSE06": {"on_each_pair's_order": {"agree": 0, "disagree": 0, "too_close_to_tell": 3}, "mean_difference": -0.069, "mean_absolute_difference_as_percent_of_the_mean_size": 16.3}}}, {"quantity": "the electrons' optical mass, in free electron masses", "methods_and_checks": ["Plane-wave PAW calculations in VASP 6.6.1 (our patched build) of ordered supercells with the undoped lattice, on r²SCAN's structures (with rVV10 in a layered host), with no spin–orbit coupling. Our own script unfolds their bands onto the host's. The masses missed our check against measured plasma energies: for 10 pairs of host and dopant, HSE06's median error was 32%, and the meta-GGAs' 19 to 34%. In HSE06, Mo in In₂O₃ got no mass, and counts as a miss. P in Ge was within 1%, Sn in In₂O₃ about 10% too light, C in GaAs 45% too heavy, and Nb in SrTiO₃ 65% too light. Two labs' masses for Al in ZnO themselves differ by a factor of 1.8. Between two shapes of cell, for 120 donors and acceptors in r²SCAN, the dopant's effect on the Fermi level differed by a median of 0.006 eV (2% of its depth), and for one in ten by over 0.04 eV (9%). Its effect on the mass differed by under 4% of the mass for nine in ten."], "agreement": {"margin": 0.03, "all methods": {"on_each_pair's_order": {"agree": 0, "disagree": 0, "too_close_to_tell": 3}}, "r²SCAN against HSE06": {"on_each_pair's_order": {"agree": 0, "disagree": 0, "too_close_to_tell": 3}, "mean_difference": 0.0237, "mean_absolute_difference_as_percent_of_the_mean_size": 5.7}, "TASK against HSE06": {"on_each_pair's_order": {"agree": 0, "disagree": 0, "too_close_to_tell": 3}, "mean_difference": 0.0507, "mean_absolute_difference_as_percent_of_the_mean_size": 12.2}, "LAK against HSE06": {"on_each_pair's_order": {"agree": 0, "disagree": 0, "too_close_to_tell": 3}, "mean_difference": 0.0653, "mean_absolute_difference_as_percent_of_the_mean_size": 15.8}}}, {"quantity": "the electrons' optical mass over that of the undoped host's rigid bands with as many, less one, in %"}]}